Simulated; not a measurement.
{"material": "amorphous SiO₂/largely crystalline HfO₂ with an oxide layer of 50% Mg and 50% Sc, at 10.9×10¹⁴ cations/cm²", "family": "thinner and thicker dipole layers between amorphous silica and largely crystalline hafnia", "design": {"dopant": "Sc", "codopant": "Mg", "share": 50, "cations": 12}, "added_cations_1e14_per_cm2": {"Mg": 5.44, "Sc": 5.44}, "method": "Learned potentials made this structure. NEP89 quenched the two films, and PET-MAD relaxed them, and then, with every mass set to 25 u, melted the middle of the stack at 5000 K, held it at 3200 K for 4.5 ps, cooled it to 1400 K in 9 ps and then to 100 K, and relaxed it. r²SCAN at 500 eV (PAW, Γ point, dipole correction) then relaxed it for up to 12 steps, towards 0.12 eV/Å. Atoms tagged 0 stayed where the potentials put them, and those tagged 2 moved as one body. The undoped stacks' and crystalline oxides' values were calculated beforehand in the DFT code, with the same PAW files. A threshold shift is the vacuum step of a blank, which is the same stack with a layer of HfO₂, less this stack's. The blank's layer has as many cations as this one. What HSE06 adds to the blank is taken from a blank with eight. No cell was tested for whether bonds still join the silica to the hafnia.", "check_against_measurements": "At this dose the method failed its check. With La, Al and Y, mean shifts from the blank were 0.37 V off, where predicting no shift gives 0.29, though the three came out in the measured order. From the stack with no layer, which wasn't the check's zero, they were 0.20 V off. The measured values were interpolated or scaled from other doses, and the other elements and quantities are unchecked at this one. Measured with Mg alone, in other stacks: −0.2 V (Ritzenthaler et al., ICICDT 2015) and −0.5 V (Sato et al., VLSI Symposium 2008), both at unknown doses. Measured with Sc alone, in other stacks: −0.05 V for a whole film of its oxide, with fixed charge taken out (Adachi et al., ECS Transactions 11(4), 157, 2007).", "limits": "There is no silicon channel, gate metal or fixed charge, and the layer was put at the interface by hand. The potentials have no explicit long-range electrostatics. PET-MAD's energies favour large dipoles more than r²SCAN's do, so it probably exaggerates differences between layers. The slab's free faces can set its gap. The melt's height is fixed by an assumed volume for each oxide, which the added thickness mostly repeats.", "note": "This is one small glass. Its step scatters from glass to glass by 0.6 to 1.2 V, depending on the layer, so only the mean of many is a prediction. A state's shares are as the DFT code divides it among the atoms, and another division would give other shares.", "zero_of_the_shifts": "The blank only adds HfO₂ to HfO₂, which should shift nothing, yet its vacuum step lies 0.41 ± 0.05 V from that of the stack with no layer, for an unknown cause. So the zero of these shifts is unsure by about that much, and those from the blank were mostly more negative than the measured ones.", "threshold_shift_of_all_cells_V": {"mean": -0.558, "standard_error": 0.078, "cells": 127, "mean_from_the_stack_with_no_layer": -0.146}, "r2SCAN": {"vacuum_step_hafnia_less_silica_eV": -0.923, "slab_gap_eV": 3.543, "highest_filled_state_shares": {"O": 0.94, "Si": 0.0, "Hf": 0.02, "Sc": 0.03, "Mg": 0.01}, "lowest_empty_state_shares": {"O": 0.4, "Si": 0.0, "Hf": 0.6, "Sc": 0.0, "Mg": 0.0}, "threshold_shift_V": -0.535, "largest_force_left_eV_per_angstrom": 0.334, "dopants": {"Mg": {"effective_coordination_number": 3.71, "oxygen_bond_angstrom": 1.996, "share_of_its_oxygens_on_Si": 0.45, "share_of_its_oxygens_on_Hf": 0.4}, "Sc": {"effective_coordination_number": 4.84, "oxygen_bond_angstrom": 2.083, "share_of_its_oxygens_on_Si": 0.37, "share_of_its_oxygens_on_Hf": 0.56}}, "Si_O_Si_bridges": 41, "oxygens_on_one_Si": 14, "O_O_bonds": 0}, "structure_from_the_learned_potentials": {"cell_angstrom": [10.5, 10.5, 29.0], "elements": "O O O O O O O O O Si O O Si Si O Si Si Si O O O O O O O Si O O O O O Si O O O O O O O O O O Si Si Si O Si O O O Si O O O Si Si O O Si Si Si O Si O Si Si O O Si O Si Si O Hf O O O O O O O Hf Hf O O O Hf Hf O Hf O O O Hf Hf O Hf O O O Hf O O O O O O Hf O O O O Hf O O Hf O Hf Hf O O O O Hf O Hf O O O O O Hf O Hf Hf O Hf Hf O Hf O Hf O O Sc Mg O O Sc Mg O Mg Sc Sc O O Mg O O O O Sc Mg Sc O O Mg O O O O", "tags": "100100010010101110101101110110001101111000110010000000101110111110110000222121121221112121122211111112121211212221111122122112111222221221222122111111111111111111111111111", "positions_angstrom": [[2.846, 2.039, 10.104], [7.977, 2.748, 6.713], [0.426, 9.484, 7.295], [5.291, 8.894, 10.588], [2.584, 2.646, 5.586], [4.185, 0.449, 6.047], [9.515, 9.741, 5.109], [1.598, 5.412, 9.711], [2.039, 4.202, 7.612], [7.746, 1.691, 7.909], [0.91, 9.473, 11.788], [6.371, 1.012, 7.452], [2.252, 0.724, 9.262], [0.568, 9.525, 5.669], [7.214, 4.888, 15.031], [5.286, 5.058, 9.562], [2.041, 8.532, 12.627], [9.56, 9.828, 8.083], [5.082, 0.876, 9.6], [1.297, 8.131, 5.172], [8.469, 6.026, 10.067], [3.049, 9.862, 9.49], [8.597, 4.931, 5.472], [8.318, 7.789, 12.031], [7.777, 2.131, 9.502], [4.478, 2.083, 10.466], [0.085, 3.268, 6.084], [9.899, 5.558, 12.198], [5.415, 6.09, 10.756], [8.351, 9.051, 7.328], [9.152, 0.88, 7.913], [5.559, 10.349, 6.705], [1.404, 4.074, 12.006], [3.755, 9.031, 19.026], [2.138, 6.81, 7.347], [9.735, 9.274, 9.597], [0.766, 0.788, 9.874], [9.65, 3.128, 11.192], [1.185, 7.651, 13.676], [9.245, 4.48, 8.056], [2.243, 1.184, 7.738], [7.773, 6.522, 7.423], [8.437, 6.216, 11.689], [7.79, 8.405, 13.52], [9.147, 3.828, 6.547], [1.614, 5.299, 5.289], [6.005, 2.031, 12.962], [8.038, 7.598, 5.086], [1.598, 0.23, 5.336], [6.657, 4.666, 8.682], [1.607, 3.85, 6.094], [4.051, 5.562, 8.605], [10.165, 6.702, 6.452], [6.602, 9.758, 5.565], [8.465, 1.993, 10.973], [1.216, 6.734, 6.012], [10.248, 3.33, 13.926], [6.173, 8.525, 13.366], [4.716, 9.771, 9.441], [2.69, 1.112, 6.168], [6.307, 5.041, 13.693], [2.707, 7.409, 11.618], [10.411, 10.187, 10.764], [7.345, 5.298, 12.46], [10.361, 3.96, 12.451], [8.066, 5.465, 8.603], [4.889, 3.563, 10.104], [9.203, 0.591, 11.363], [8.619, 6.443, 6.05], [5.19, 9.317, 7.937], [2.451, 5.576, 8.36], [8.099, 9.102, 5.716], [5.465, 4.016, 22.097], [3.995, 7.516, 23.484], [2.7, 2.27, 23.859], [6.349, 7.519, 18.415], [5.142, 9.266, 23.91], [9.723, 3.93, 16.953], [6.802, 2.25, 20.204], [7.994, 4.018, 21.907], [1.231, 0.43, 18.207], [6.582, 5.766, 22.388], [1.331, 2.269, 22.384], [3.429, 9.135, 16.06], [10.072, 4.253, 19.41], [3.95, 6.069, 19.656], [1.332, 9.268, 22.382], [7.834, 3.504, 16.245], [10.393, 2.266, 23.911], [2.655, 0.374, 19.645], [0.673, 10.146, 14.996], [2.7, 9.271, 23.857], [2.698, 5.772, 23.858], [3.995, 0.516, 23.487], [0.218, 5.805, 18.081], [3.518, 1.118, 15.023], [5.675, 2.173, 18.294], [5.619, 3.512, 13.592], [4.581, 3.763, 18.943], [7.156, 4.03, 18.125], [7.857, 10.304, 16.003], [2.745, 7.518, 21.9], [9.142, 9.275, 19.624], [5.14, 5.766, 23.909], [1.805, 2.328, 20.034], [7.949, 5.769, 23.863], [7.093, 0.647, 17.976], [8.225, 3.875, 19.829], [0.215, 4.019, 22.098], [6.697, 9.355, 20.34], [0.216, 7.518, 22.096], [10.393, 9.268, 23.91], [9.246, 7.518, 23.49], [1.748, 4.199, 18.008], [1.479, 5.79, 20.244], [4.818, 8.476, 17.347], [6.998, 5.658, 20.239], [2.558, 7.557, 19.779], [3.994, 4.015, 23.488], [7.995, 0.518, 21.905], [1.513, 9.282, 20.323], [7.951, 2.27, 23.864], [7.996, 7.517, 21.905], [2.828, 4.263, 19.734], [1.257, 7.575, 18.26], [6.582, 2.268, 22.389], [6.056, 9.421, 16.078], [9.263, 1.916, 19.263], [4.07, 1.082, 18.472], [2.745, 0.518, 21.901], [5.467, 0.518, 22.097], [9.248, 0.516, 23.488], [0.216, 0.518, 22.093], [1.33, 5.769, 22.384], [7.805, 7.65, 19.751], [5.142, 2.267, 23.914], [6.583, 9.267, 22.387], [0.409, 2.55, 18.237], [5.469, 7.517, 22.096], [9.245, 4.017, 23.491], [7.951, 9.27, 23.862], [7.986, 0.373, 19.767], [2.742, 4.018, 21.903], [10.392, 5.768, 23.912], [2.125, 0.28, 16.106], [1.408, 6.025, 11.57], [7.336, 2.247, 12.072], [5.829, 2.748, 16.407], [5.557, 5.623, 18.523], [4.264, 2.881, 15.138], [0.969, 2.174, 16.261], [0.082, 9.196, 18.361], [4.842, 7.6, 11.99], [4.673, 10.016, 14.507], [0.472, 6.121, 16.08], [8.388, 9.836, 14.079], [1.441, 3.49, 10.156], [8.526, 1.7, 15.688], [6.092, 0.957, 14.106], [9.325, 9.265, 16.777], [4.52, 6.544, 16.92], [1.015, 4.173, 15.568], [3.746, 6.053, 15.218], [10.322, 8.094, 15.162], [9.083, 6.684, 18.612], [2.915, 4.328, 15.176], [10.261, 1.403, 14.79], [3.42, 9.227, 13.109], [8.572, 7.406, 14.539], [4.717, 1.73, 12.008], [5.061, 6.06, 13.746]]}, "structure_after_r2SCAN": {"cell_angstrom": [10.5, 10.5, 29.0], "elements": "O O O O O O O O O Si O O Si Si O Si Si Si O O O O O O O Si O O O O O Si O O O O O O O O O O Si Si Si O Si O O O Si O O O Si Si O O Si Si Si O Si O Si Si O O Si O Si Si O Hf O O O O O O O Hf Hf O O O Hf Hf O Hf O O O Hf Hf O Hf O O O Hf O O O O O O Hf O O O O Hf O O Hf O Hf Hf O O O O Hf O Hf O O O O O Hf O Hf Hf O Hf Hf O Hf O Hf O O Sc Mg O O Sc Mg O Mg Sc Sc O O Mg O O O O Sc Mg Sc O O Mg O O O O", "tags": "100100010010101110101101110110001101111000110010000000101110111110110000222121121221112121122211111112121211212221111122122112111222221221222122111111111111111111111111111", "positions_angstrom": [[2.807, 2.075, 10.075], [7.977, 2.748, 6.713], [0.426, 9.484, 7.295], [5.297, 8.955, 10.566], [2.584, 2.646, 5.586], [4.185, 0.449, 6.047], [9.515, 9.741, 5.109], [1.582, 5.406, 9.692], [2.039, 4.202, 7.612], [7.746, 1.691, 7.909], [0.748, 9.412, 11.893], [6.371, 1.012, 7.452], [2.238, 0.725, 9.267], [0.568, 9.525, 5.669], [6.875, 5.289, 14.971], [5.29, 5.076, 9.551], [2.011, 8.622, 12.7], [9.56, 9.828, 8.083], [5.031, 0.923, 9.571], [1.297, 8.131, 5.172], [8.451, 6.081, 10.033], [3.038, 9.864, 9.48], [8.597, 4.931, 5.472], [8.405, 7.974, 11.858], [7.722, 2.132, 9.491], [4.43, 2.124, 10.442], [0.085, 3.268, 6.084], [9.86, 5.676, 12.124], [5.396, 6.137, 10.712], [8.351, 9.051, 7.328], [9.152, 0.88, 7.913], [5.559, 10.349, 6.705], [1.286, 4.069, 11.964], [3.12, 9.483, 18.848], [2.138, 6.81, 7.347], [9.734, 9.276, 9.596], [0.773, 0.754, 9.927], [9.541, 3.205, 11.126], [1.503, 7.873, 14.058], [9.245, 4.48, 8.056], [2.243, 1.184, 7.738], [7.773, 6.522, 7.423], [8.406, 6.377, 11.635], [7.791, 8.552, 13.332], [9.147, 3.828, 6.547], [1.614, 5.299, 5.289], [5.91, 2.207, 12.941], [8.038, 7.598, 5.086], [1.598, 0.23, 5.336], [6.657, 4.666, 8.682], [1.607, 3.85, 6.094], [4.051, 5.562, 8.605], [10.165, 6.702, 6.452], [6.602, 9.758, 5.565], [8.395, 2.027, 10.966], [1.216, 6.734, 6.012], [9.948, 3.551, 13.857], [6.206, 8.324, 13.208], [4.706, 9.81, 9.422], [2.69, 1.112, 6.168], [6.072, 5.321, 13.567], [2.59, 7.432, 11.739], [10.352, 10.18, 10.797], [7.259, 5.564, 12.448], [10.232, 4.062, 12.381], [8.066, 5.465, 8.603], [4.88, 3.595, 10.114], [9.16, 0.639, 11.333], [8.619, 6.443, 6.05], [5.19, 9.317, 7.937], [2.451, 5.576, 8.36], [8.099, 9.102, 5.716], [4.773, 4.459, 21.913], [3.303, 7.959, 23.3], [2.007, 2.712, 23.675], [5.732, 7.897, 18.223], [4.45, 9.709, 23.726], [9.153, 4.327, 16.851], [6.103, 2.677, 20.01], [7.302, 4.46, 21.723], [0.579, 0.852, 18.105], [5.889, 6.209, 22.204], [0.638, 2.712, 22.2], [2.947, 9.734, 15.936], [9.432, 4.603, 19.312], [3.284, 6.507, 19.418], [0.64, 9.711, 22.198], [7.323, 3.83, 16.152], [9.701, 2.709, 23.727], [2.025, 0.792, 19.481], [0.346, 10.54, 15.022], [2.008, 9.714, 23.673], [2.006, 6.215, 23.674], [3.303, 0.959, 23.303], [-0.395, 6.195, 18.031], [3.067, 1.654, 14.821], [4.98, 2.578, 18.046], [5.524, 3.726, 13.43], [3.945, 4.177, 18.782], [6.52, 4.438, 17.946], [7.334, 10.616, 15.662], [2.053, 7.961, 21.716], [8.435, 9.706, 19.418], [4.448, 6.208, 23.726], [1.17, 2.754, 19.889], [7.257, 6.212, 23.68], [6.356, 1.044, 17.781], [7.543, 4.301, 19.656], [-0.477, 4.461, 21.914], [5.99, 9.775, 20.152], [-0.476, 7.961, 21.913], [9.701, 9.711, 23.726], [8.554, 7.96, 23.306], [1.129, 4.607, 17.879], [0.81, 6.243, 20.038], [4.266, 8.889, 17.17], [6.284, 6.075, 20.064], [1.912, 8.018, 19.582], [3.302, 4.458, 23.304], [7.303, 0.96, 21.721], [0.859, 9.726, 20.15], [7.259, 2.712, 23.681], [7.304, 7.959, 21.722], [2.208, 4.705, 19.572], [0.583, 8.048, 18.095], [5.89, 2.711, 22.206], [5.552, 9.692, 15.857], [8.56, 2.308, 19.048], [3.293, 1.547, 18.106], [2.052, 0.961, 21.717], [4.775, 0.961, 21.914], [8.555, 0.959, 23.304], [-0.476, 0.96, 21.91], [0.638, 6.212, 22.2], [7.145, 8.063, 19.584], [4.449, 2.71, 23.73], [5.891, 9.71, 22.203], [-0.225, 2.939, 18.157], [4.777, 7.96, 21.913], [8.553, 4.46, 23.307], [7.258, 9.713, 23.679], [7.255, 0.797, 19.561], [2.05, 4.461, 21.719], [9.7, 6.211, 23.728], [1.741, 0.869, 16.111], [1.404, 6.0, 11.509], [7.276, 2.287, 12.081], [5.24, 3.195, 16.203], [4.9, 6.026, 18.282], [3.792, 3.44, 14.837], [0.494, 2.605, 16.222], [-0.576, 9.671, 18.212], [4.8, 7.657, 11.949], [4.15, 10.542, 14.453], [0.04, 6.485, 16.073], [8.063, 10.093, 13.849], [1.326, 3.468, 10.124], [8.073, 2.025, 15.611], [5.883, 1.18, 14.148], [8.791, 9.622, 16.561], [3.865, 7.026, 16.659], [0.574, 4.574, 15.561], [3.037, 6.634, 14.858], [10.212, 8.454, 15.271], [8.427, 7.007, 18.546], [2.395, 4.796, 14.951], [9.852, 1.737, 14.786], [3.356, 9.494, 12.93], [8.71, 7.672, 14.335], [4.647, 1.794, 11.995], [4.691, 6.159, 13.576]]}, "run_times": ["melt and quench of 2 cells with the learned potential PET-MAD, 64 runs (171 atoms): 2,186 to 6,576 s each on 4 vCPUs (AMD EPYC, Intel Xeon).", "r²SCAN relaxation, 127 runs (171 atoms): 106 to 808 s each on 16 vCPUs (AMD EPYC, Intel Xeon).", "HSE06 single point, 4 runs (171 atoms): 643 to 748 s each on 16 vCPUs (AMD EPYC)."]}